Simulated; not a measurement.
{"formula": "K3LiPu2Se6", "space_group": "C2/m", "property": "band gap", "method": {"name": "HSE06, without phonons or spin–orbit coupling", "program": "dft", "known_error": "We have no test on such magnets, and in our tests on four magnetic dioxides of actinides HSE06 missed the measured gap by 0.3 eV on average."}, "notes": ["The least direct gap is taken within one spin.", "Spin–orbit coupling, which is left out, splits a partly filled f shell, and may change this gap markedly.", "Coordinates of k are in the reciprocal axes of the conventional cell.", "The remaining notes are on the crystal's structure and ground state.", "A partly filled 5f shell has several states in r²SCAN, and a calculation can end in one that is up to 0.1 eV per atom above the lowest, with another gap and another ranking of the magnetic orders.", "r²SCAN puts the filled 5f levels of plutonium too high and the empty ones too low, so the real gap may be much wider than r²SCAN's.", "r²SCAN+rVV10 can choose the wrong magnetic order, or give one to a crystal that really has none."], "caution": "The crystal's structure or ground state is in some doubt; see the notes after the results.", "values": {"band_gap_eV": 1.26, "gap_type": "indirect", "valence_top_at": "zone-boundary point k = (0.5, 0.5, −0.5)", "conduction_bottom_at": "Γ", "least_direct_gap_eV": 1.35, "least_direct_gap_at": "zone-boundary point k = (0, 0, 0.5)", "band_gap_with_spin_orbit_eV": null}, "structure": {"cell": {"a": 7.343, "b": 12.721, "c": 7.732, "beta": 108.32}, "sites": [["K", "2a", 0, 0, 0], ["K", "4g", 0, 0.3394, 0], ["Li", "2d", 0, 0.5, 0.5], ["Pu", "4h", 0, 0.1673, 0.5], ["Se", "4i", 0.2251, 0, 0.698], ["Se", "8j", 0.2386, 0.3286, 0.702]], "relaxed_in": "r²SCAN+rVV10", "starting_structure": "a calculated one from the Alexandria database"}, "ground_state": {"method": "r²SCAN+rVV10", "program": "dft", "energy_above_hull_meV_per_atom": 35, "band_gap_eV": 0.37, "band_gap_with_spin_orbit_eV": 0.36, "magnetic_order": "ferromagnetic", "kind_of_order_is_decided_in_this_method": false}, "notes_on_the_results": {"notes": ["Both edges belong to the majority spin.", "HSE06 with spin–orbit coupling isn't set up here for magnets. The change that the coupling makes in r²SCAN+rVV10 would leave a gap of 1.25 eV, but what it does to this partly filled shell there needn't hold in HSE06.", "The remaining notes are on the crystal's structure and ground state.", "The ground state's moments on plutonium are the spins alone, without the orbital moments that spin–orbit coupling brings. The real moments on plutonium, and their order, may be quite different, or they may vanish.", "The magnetic order is undecided, since the states that were compared may fill their orbitals differently."]}, "run_times": {"this_property": ["HSE06 single point with band energies, 2 runs (12 atoms, 3×3×3 k-mesh, bands at 5 k-points, spin-polarised): 13 to 17 min each on 16 vCPUs (Intel Xeon).", "PBEsol+U single point, 3 runs (12 atoms, 8 k-points, spin-polarised): 12 s to 3.3 min each on 4 vCPUs (Intel Xeon), summing to 4.4 min.", "PBEsol+U search for the lowest filling of the orbitals (12 atoms, 8 k-points, spin-polarised, light settings): 5.1 min on 4 vCPUs (Intel Xeon).", "Together these used 8.5 vCPU-hours."]}}